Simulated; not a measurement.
{"material": "amorphous SiO₂/largely crystalline HfO₂ with an oxide layer of 50% In and 50% Li, at 3.6×10¹⁴ cations/cm²", "family": "thinner and thicker dipole layers between amorphous silica and largely crystalline hafnia", "design": {"dopant": "Li", "codopant": "In", "share": 50, "cations": 4}, "added_cations_1e14_per_cm2": {"In": 1.81, "Li": 1.81}, "method": "Learned potentials made this structure. NEP89 quenched the two films, and PET-MAD relaxed them, and then, with every mass set to 25 u, melted the middle of the stack at 5000 K, held it at 3200 K for 4.5 ps, cooled it to 1400 K in 9 ps and then to 100 K, and relaxed it. r²SCAN at 500 eV (PAW, Γ point, dipole correction) then relaxed it for up to 12 steps, towards 0.12 eV/Å. Atoms tagged 0 stayed where the potentials put them, and those tagged 2 moved as one body. The undoped stacks' and crystalline oxides' values were calculated beforehand in the DFT code, with the same PAW files. A threshold shift is the vacuum step of a blank, which is the same stack with a layer of HfO₂, less this stack's. The blank's layer has as many cations as this one. What HSE06 adds to the blank is taken from a blank with eight. No cell was tested for whether bonds still join the silica to the hafnia.", "check_against_measurements": "At this dose the method failed its check. With La, Al and Y, mean shifts from the blank were 0.165 V off, where predicting no shift gives 0.166, though the three came out in the measured order. From the stack with no layer, which wasn't the check's zero, they were 0.05 V off. The measured values were interpolated or scaled from other doses, and the other elements and quantities are unchecked at this one. No measured shift was compared for In. No measured shift was compared for Li.", "limits": "There is no silicon channel, gate metal or fixed charge, and the layer was put at the interface by hand. The potentials have no explicit long-range electrostatics. PET-MAD's energies favour large dipoles more than r²SCAN's do, so it probably exaggerates differences between layers. The slab's free faces can set its gap. The melt's height is fixed by an assumed volume for each oxide, which the added thickness mostly repeats.", "note": "This is one small glass. Its step scatters from glass to glass by 0.6 to 1.2 V, depending on the layer, so only the mean of many is a prediction. A state's shares are as the DFT code divides it among the atoms, and another division would give other shares.", "zero_of_the_shifts": "The blank only adds HfO₂ to HfO₂, which should shift nothing, yet its vacuum step lies 0.21 ± 0.05 V from that of the stack with no layer, for an unknown cause. So the zero of these shifts is unsure by about that much, and those from the blank were mostly more negative than the measured ones.", "threshold_shift_of_all_cells_V": {"mean": -0.477, "standard_error": 0.083, "cells": 128, "mean_from_the_stack_with_no_layer": -0.264}, "r2SCAN": {"vacuum_step_hafnia_less_silica_eV": 0.805, "slab_gap_eV": 1.435, "highest_filled_state_shares": {"O": 0.95, "Si": 0.0, "Hf": 0.04, "Li": 0.0, "In": 0.01}, "lowest_empty_state_shares": {"O": 0.47, "Si": 0.53, "Hf": 0.0, "Li": 0.0, "In": 0.0}, "threshold_shift_V": -1.097, "largest_force_left_eV_per_angstrom": 0.075, "dopants": {"In": {"effective_coordination_number": 4.4, "oxygen_bond_angstrom": 2.106, "share_of_its_oxygens_on_Si": 0.56, "share_of_its_oxygens_on_Hf": 0.56}, "Li": {"effective_coordination_number": 2.94, "oxygen_bond_angstrom": 1.917, "share_of_its_oxygens_on_Si": 0.33, "share_of_its_oxygens_on_Hf": 0.67}}, "Si_O_Si_bridges": 44, "oxygens_on_one_Si": 7, "O_O_bonds": 0}, "structure_from_the_learned_potentials": {"cell_angstrom": [10.5, 10.5, 27.0], "elements": "O O O O Si O O Si O Si O Si O O O O O Si Si O O Si Si Si O Si O O O Si O O O Si Si O O O Si O Si O O Si O Si O O Si O O O O O Si O O O O O O Si O Si Si O O O Si O O Si O O Hf O O O O O Hf O Hf Hf O O O Hf Hf O Hf Hf O O Hf Hf O O O O O O O O O Hf O O Hf Hf O O O O O O O Hf O O O Hf Hf Hf O Hf Hf O O O Hf O O O Hf O O O Hf O Hf O Hf O O Li O In O O Li In", "tags": "11101010110011101010101001111111010100000111000000000001100111001111000111221212221211212222211111112212122121221211212111211122221221122111212211111111", "positions_angstrom": [[2.798, 5.8, 11.464], [5.764, 8.895, 8.52], [5.308, 4.225, 13.192], [5.884, 2.443, 5.361], [10.247, 0.516, 10.061], [0.564, 1.267, 5.276], [6.703, 2.253, 11.827], [8.22, 1.629, 8.161], [8.39, 6.745, 9.794], [2.963, 6.202, 9.994], [4.979, 0.571, 7.126], [3.121, 4.092, 7.544], [5.502, 8.667, 16.256], [8.74, 9.442, 12.794], [9.856, 6.732, 14.646], [8.508, 2.124, 5.121], [0.041, 0.28, 11.643], [9.2, 8.319, 5.738], [1.604, 8.644, 8.824], [8.0, 7.351, 5.132], [5.738, 0.654, 9.853], [5.835, 0.018, 8.379], [7.249, 8.84, 12.856], [1.862, 1.843, 8.638], [3.276, 1.653, 5.492], [4.356, 8.122, 8.741], [8.772, 1.218, 9.709], [3.098, 5.019, 8.872], [9.259, 6.19, 12.145], [10.475, 6.724, 13.136], [7.083, 4.911, 11.295], [0.376, 9.636, 9.341], [7.012, 6.582, 7.409], [7.871, 6.31, 11.376], [3.934, 6.487, 6.031], [1.69, 7.211, 9.579], [9.583, 1.3, 7.358], [5.411, 6.386, 5.336], [4.66, 1.943, 6.311], [0.157, 7.94, 5.089], [6.974, 6.236, 5.808], [9.223, 8.782, 16.272], [3.114, 1.935, 9.643], [5.993, 3.764, 11.822], [1.915, 0.639, 7.547], [9.534, 1.0, 5.754], [1.792, 3.168, 7.676], [2.84, 7.321, 5.172], [8.152, 7.243, 8.369], [7.395, 0.229, 7.973], [2.162, 9.77, 5.286], [4.149, 7.168, 7.472], [7.429, 4.682, 5.49], [3.195, 5.057, 6.256], [1.643, 8.293, 5.669], [4.302, 1.217, 11.873], [4.363, 7.1, 9.956], [9.048, 9.944, 5.487], [7.467, 2.858, 7.403], [7.029, 7.612, 11.767], [4.792, 3.57, 10.731], [5.838, 0.884, 11.489], [4.41, 3.12, 7.4], [1.981, 0.748, 5.901], [3.603, 2.492, 11.105], [0.637, 1.787, 9.648], [3.158, 9.22, 8.931], [2.527, 3.084, 12.13], [7.337, 3.072, 5.795], [9.196, 7.953, 7.341], [1.437, 8.235, 7.266], [10.324, 9.68, 12.89], [6.317, 10.063, 12.288], [0.394, 8.614, 18.259], [2.15, 0.5, 21.483], [0.397, 6.899, 21.907], [7.471, 0.742, 18.094], [2.153, 9.747, 19.899], [9.105, 1.083, 16.158], [5.651, 9.754, 19.895], [9.149, 0.502, 21.481], [5.65, 7.227, 20.096], [9.252, 10.13, 17.74], [5.65, 0.504, 21.48], [7.378, 3.567, 18.209], [0.448, 10.349, 14.188], [5.65, 1.977, 20.09], [7.433, 2.137, 16.625], [7.401, 8.341, 20.379], [7.401, 4.459, 21.852], [5.65, 5.754, 21.484], [0.402, 3.087, 20.381], [3.901, 4.458, 21.856], [6.048, 6.143, 16.561], [7.41, 7.723, 16.221], [0.709, 1.271, 15.592], [5.548, 3.406, 16.224], [8.745, 6.363, 17.024], [2.611, 0.41, 15.949], [0.326, 3.32, 18.246], [0.4, 4.457, 21.852], [9.151, 7.222, 20.086], [2.122, 8.114, 16.359], [7.403, 6.901, 21.906], [0.597, 0.509, 17.572], [7.401, 3.091, 20.378], [2.15, 7.22, 20.093], [3.681, 5.731, 17.638], [3.899, 8.339, 20.383], [9.287, 4.637, 17.85], [7.4, 9.709, 21.854], [0.399, 9.706, 21.85], [7.35, 8.651, 18.135], [2.15, 1.97, 20.092], [3.916, 0.581, 18.109], [3.946, 8.536, 18.248], [3.898, 6.9, 21.911], [5.451, 4.651, 17.777], [9.151, 1.973, 20.092], [8.808, 3.754, 16.055], [3.876, 3.279, 18.236], [1.962, 4.463, 17.678], [3.9, 3.09, 20.381], [4.006, 7.239, 16.324], [5.766, 0.929, 16.243], [2.249, 9.744, 17.697], [2.15, 5.75, 21.485], [5.65, 4.505, 19.897], [3.9, 1.65, 21.907], [3.902, 9.708, 21.856], [3.921, 1.9, 16.623], [7.399, 1.651, 21.905], [9.148, 9.75, 19.896], [2.172, 2.92, 16.247], [5.679, 9.984, 17.787], [9.151, 4.5, 19.895], [0.4, 1.648, 21.91], [1.177, 5.406, 16.044], [0.206, 7.213, 16.673], [0.44, 5.896, 18.249], [9.15, 5.753, 21.479], [0.299, 2.584, 14.158], [0.401, 8.336, 20.378], [2.152, 4.499, 19.9], [7.058, 8.167, 14.283], [0.939, 2.169, 12.49], [3.865, 6.085, 14.741], [3.133, 4.909, 13.192], [0.972, 5.445, 13.214], [0.485, 8.19, 12.634], [5.523, 4.974, 14.863], [10.366, 4.448, 14.749]]}, "structure_after_r2SCAN": {"cell_angstrom": [10.5, 10.5, 27.0], "elements": "O O O O Si O O Si O Si O Si O O O O O Si Si O O Si Si Si O Si O O O Si O O O Si Si O O O Si O Si O O Si O Si O O Si O O O O O Si O O O O O O Si O Si Si O O O Si O O Si O O Hf O O O O O Hf O Hf Hf O O O Hf Hf O Hf Hf O O Hf Hf O O O O O O O O O Hf O O Hf Hf O O O O O O O Hf O O O Hf Hf Hf O Hf Hf O O O Hf O O O Hf O O O Hf O Hf O Hf O O Li O In O O Li In", "tags": "11101010110011101010101001111111010100000111000000000001100111001111000111221212221211212222211111112212122121221211212111211122221221122111212211111111", "positions_angstrom": [[2.662, 5.73, 11.441], [5.718, 8.904, 8.544], [5.122, 4.258, 13.199], [5.884, 2.443, 5.361], [10.201, 0.492, 10.058], [0.564, 1.267, 5.276], [6.55, 2.275, 11.867], [8.22, 1.629, 8.161], [8.271, 6.791, 9.816], [2.89, 6.184, 9.999], [4.979, 0.571, 7.126], [3.121, 4.092, 7.544], [4.983, 8.562, 16.218], [8.518, 9.3, 12.71], [9.538, 6.689, 14.6], [8.508, 2.124, 5.121], [-0.125, 0.187, 11.633], [9.2, 8.319, 5.738], [1.565, 8.635, 8.831], [8.0, 7.351, 5.132], [5.717, 0.692, 9.837], [5.835, 0.018, 8.379], [6.998, 8.788, 12.847], [1.862, 1.843, 8.638], [3.276, 1.653, 5.492], [4.316, 8.113, 8.762], [8.756, 1.27, 9.7], [3.07, 5.025, 8.855], [9.032, 6.167, 12.132], [10.242, 6.668, 13.141], [6.898, 4.902, 11.244], [0.324, 9.621, 9.309], [7.012, 6.582, 7.409], [7.659, 6.31, 11.366], [3.934, 6.487, 6.031], [1.628, 7.194, 9.564], [9.583, 1.3, 7.358], [5.411, 6.386, 5.336], [4.66, 1.943, 6.311], [0.157, 7.94, 5.089], [6.974, 6.236, 5.808], [8.707, 8.683, 16.266], [3.105, 1.927, 9.624], [5.824, 3.786, 11.853], [1.915, 0.639, 7.547], [9.534, 1.0, 5.754], [1.792, 3.168, 7.676], [2.84, 7.321, 5.172], [8.152, 7.243, 8.369], [7.395, 0.229, 7.973], [2.162, 9.77, 5.286], [4.149, 7.168, 7.472], [7.429, 4.682, 5.49], [3.195, 5.057, 6.256], [1.643, 8.293, 5.669], [4.175, 1.193, 11.854], [4.284, 7.084, 9.971], [9.048, 9.944, 5.487], [7.467, 2.858, 7.403], [6.772, 7.581, 11.734], [4.633, 3.569, 10.758], [5.722, 0.898, 11.488], [4.41, 3.12, 7.4], [1.981, 0.748, 5.901], [3.472, 2.475, 11.126], [0.643, 1.729, 9.655], [3.113, 9.206, 8.95], [2.335, 3.01, 12.118], [7.337, 3.072, 5.795], [9.196, 7.953, 7.341], [1.437, 8.235, 7.266], [10.084, 9.591, 12.882], [6.152, 10.068, 12.274], [-0.14, 8.514, 18.239], [1.597, 0.384, 21.462], [-0.156, 6.783, 21.886], [6.929, 0.63, 18.052], [1.6, 9.631, 19.878], [8.588, 0.982, 16.137], [5.098, 9.638, 19.874], [8.596, 0.385, 21.46], [5.097, 7.111, 20.075], [8.727, 10.028, 17.729], [5.097, 0.388, 21.458], [6.84, 3.447, 18.164], [0.06, 10.298, 14.206], [5.097, 1.861, 20.068], [6.9, 2.018, 16.586], [6.848, 8.225, 20.358], [6.848, 4.343, 21.831], [5.097, 5.638, 21.463], [-0.151, 2.97, 20.36], [3.348, 4.342, 21.835], [5.545, 6.049, 16.615], [6.901, 7.629, 16.231], [0.192, 1.239, 15.623], [5.001, 3.314, 16.19], [8.246, 6.24, 16.92], [2.071, 0.321, 15.956], [-0.224, 3.212, 18.208], [-0.153, 4.34, 21.831], [8.598, 7.106, 20.065], [1.612, 8.02, 16.351], [6.85, 6.785, 21.885], [0.066, 0.417, 17.575], [6.848, 2.975, 20.357], [1.597, 7.104, 20.072], [3.151, 5.624, 17.645], [3.346, 8.223, 20.362], [8.745, 4.523, 17.823], [6.848, 9.593, 21.833], [-0.154, 9.59, 21.829], [6.813, 8.534, 18.114], [1.597, 1.854, 20.07], [3.38, 0.471, 18.101], [3.421, 8.428, 18.217], [3.345, 6.783, 21.89], [4.909, 4.529, 17.767], [8.598, 1.857, 20.07], [8.317, 3.651, 16.003], [3.334, 3.165, 18.214], [1.434, 4.358, 17.683], [3.347, 2.974, 20.36], [3.492, 7.144, 16.359], [5.221, 0.822, 16.226], [1.709, 9.648, 17.687], [1.597, 5.634, 21.463], [5.097, 4.389, 19.876], [3.347, 1.534, 21.886], [3.349, 9.592, 21.835], [3.389, 1.789, 16.617], [6.846, 1.535, 21.884], [8.595, 9.634, 19.875], [1.631, 2.819, 16.24], [5.137, 9.874, 17.768], [8.598, 4.383, 19.874], [-0.153, 1.532, 21.889], [0.718, 5.319, 16.037], [-0.296, 7.116, 16.67], [-0.109, 5.78, 18.227], [8.597, 5.636, 21.457], [-0.151, 2.523, 14.108], [-0.152, 8.22, 20.357], [1.6, 4.382, 19.879], [6.703, 8.149, 14.263], [0.706, 2.146, 12.546], [3.464, 5.985, 14.759], [2.819, 4.852, 13.204], [0.698, 5.363, 13.199], [0.302, 8.124, 12.646], [5.137, 4.908, 14.929], [9.924, 4.38, 14.733]]}, "run_times": ["melt and quench of 2 cells with the learned potential PET-MAD, 64 runs (152 atoms): 3,425 to 6,943 s each on 4 vCPUs (AMD EPYC, Intel Xeon).", "r²SCAN relaxation, 128 runs (152 atoms): 103 to 882 s each on 16 vCPUs (AMD EPYC, Intel Xeon).", "HSE06 single point, 4 runs (152 atoms): 341 to 690 s each on 16 vCPUs (AMD EPYC, Intel Xeon)."]}